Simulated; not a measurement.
{"material": "amorphous Sn₄₆In₂₄Ge₂₂Al₈ oxide", "nominal_atomic_percent": {"Al": 2.82, "Ge": 7.75, "In": 8.45, "O": 64.79, "Sn": 16.2}, "how_its_cells_were_made": "The learned potential PET-MAD-S 1.6 cooled 6 melts of about 100 atoms (starting temperature 3500 to 3900 K) at 76 to 86 K/ps, with its pressure corrected to DFT's, to 45% of their starting temperature, and then to 300 K in a few ps. VASP, in r²SCAN+rVV10 without spin, then relaxed each glass's atoms and volume at 0 K. Springs kept the hot anions from pairing. So fast a quench leaves more disorder than a real glass has, and the composition may really crystallise or unmix.", "cell": "Number 3 of 6. One cell's values scatter about the glass's.", "atoms_in_the_cell": {"Al": 3, "Ge": 8, "In": 9, "O": 66, "Sn": 16}, "structure": {"method": "A learned potential's quench, last relaxed in r²SCAN+rVV10 by our DFT code.", "cubic_cell_side_angstrom": 10.958, "positions_angstrom": {"Al": [[6.42, 6.0, 2.39], [0.12, 0.76, 10.69], [9.57, 1.92, 8.5]], "Ge": [[6.64, 2.2, 4.18], [7.74, 6.77, 10.6], [9.48, 2.07, 3.78], [1.34, 7.3, 2.46], [1.95, 0.36, 2.03], [3.62, 6.61, 0.4], [8.1, 8.72, 6.46], [3.6, 2.31, 4.18]], "In": [[0.14, 6.03, 10.56], [1.17, 1.35, 6.05], [2.2, 8.31, 5.64], [1.94, 3.6, 0.89], [6.76, 2.41, 7.67], [5.0, 10.95, 6.1], [9.03, 6.57, 4.42], [2.18, 9.27, 10.6], [10.54, 9.93, 4.02]], "O": [[10.39, 5.13, 3.56], [8.13, 3.08, 4.43], [5.67, 5.55, 4.11], [6.59, 1.26, 5.68], [10.66, 2.18, 9.78], [5.23, 1.01, 7.93], [3.47, 1.4, 2.69], [1.04, 8.18, 7.53], [4.97, 1.62, 0.1], [8.51, 8.36, 10.43], [0.69, 10.2, 1.09], [6.48, 1.54, 2.58], [0.38, 8.09, 10.2], [6.54, 4.52, 6.98], [1.41, 6.17, 5.79], [7.61, 6.95, 6.31], [1.04, 8.35, 3.83], [3.27, 10.51, 1.13], [6.79, 7.29, 1.06], [6.88, 7.64, 3.68], [8.0, 1.04, 8.84], [10.4, 0.91, 7.29], [4.61, 6.44, 1.92], [2.18, 5.63, 0.23], [3.79, 9.37, 6.7], [8.13, 5.71, 2.83], [0.93, 10.62, 9.43], [3.71, 10.27, 9.45], [0.08, 2.54, 4.48], [2.57, 7.92, 1.35], [0.99, 3.44, 6.61], [8.73, 3.33, 7.87], [6.64, 4.47, 1.38], [3.65, 4.52, 7.47], [8.98, 5.65, 0.14], [2.65, 3.79, 4.33], [7.04, 6.1, 9.14], [0.05, 4.33, 0.83], [5.13, 3.1, 4.39], [3.8, 3.9, 1.84], [3.05, 3.08, 10.05], [9.06, 9.2, 2.35], [6.63, 10.26, 0.61], [9.81, 5.44, 6.12], [1.88, 5.76, 3.07], [5.78, 3.43, 9.32], [3.28, 1.15, 5.43], [3.78, 7.24, 4.69], [2.37, 1.64, 7.98], [9.39, 2.52, 2.1], [5.01, 7.02, 7.38], [6.48, 9.19, 8.73], [4.72, 5.51, 10.4], [0.89, 10.17, 5.93], [1.31, 1.59, 0.9], [6.48, 9.22, 5.93], [1.01, 5.18, 8.79], [9.14, 0.44, 4.21], [9.51, 10.69, 10.73], [3.64, 7.79, 9.96], [9.0, 9.41, 7.81], [10.75, 7.2, 1.66], [5.49, 9.93, 3.05], [1.19, 0.26, 3.56], [9.61, 6.43, 8.57], [9.39, 8.51, 5.23]], "Sn": [[5.21, 3.67, 0.32], [10.12, 8.92, 0.64], [5.22, 5.22, 8.41], [3.79, 5.38, 3.47], [5.68, 7.27, 5.34], [0.25, 6.36, 7.39], [5.1, 0.37, 1.68], [0.03, 9.97, 7.78], [0.73, 4.47, 4.89], [7.74, 10.27, 9.8], [4.61, 8.74, 8.45], [9.32, 4.48, 1.84], [8.31, 5.28, 7.57], [7.06, 9.04, 2.24], [2.12, 3.62, 8.26], [3.85, 1.29, 9.31]]}}, "density": {"method": "The volume that VASP's r²SCAN+rVV10 gave after the learned potential's quench.", "known_error": "It was 4% from the measured density (root mean square) in 45 oxide glasses and dense films.", "g_per_cm3": 5.87}, "thermal_conductivity": {"method": "Calculated by the harmonic theory of Allen and Feldman, in r²SCAN+rVV10 without spin, by our plane-wave PAW DFT code. That relaxed the cell's atoms again at its volume, to 0.003 eV/Å, and found its force constants by perturbation theory, at 500 eV and Γ. They were interpolated to 4×4×4 wavevectors, with the long-ranged forces of the Born charges. A mode's diffusivity sums its couplings to the others by the heat flux, and we gave that sum's delta function a Gaussian's standard deviation of 1.1 meV, which is four spacings of the lower half of the modes. The modes have Bose–Einstein statistics, and the structure is frozen at every temperature. Anharmonicity, the long free paths of sound waves, any electrons' heat and a film's interfaces are left out.", "known_error": "It usually reads low, and it failed its check on films. For about 55 bulk oxide glasses at room temperature, it gave a median 0.8 of the measured value, and 0.65 to 1.1 for eight in ten. About a quarter of those were measured as diffusivities, which we multiplied by our own heat capacities. For 19 oxide and nitride films the median was 0.8 too, but that range was 0.5 to 1.6, and it predicted the changes between one laboratory's films no better than assuming none. In–Zn and In–Ga–Zn oxides read 0.45 to 0.75, and no oxide of Hf or Zr could be checked. Other temperatures are nearly unchecked, and the cold values can be much lower still, as Si₃N₄'s was at 100 K.", "at_300_k_w_per_m_k": 0.749, "along_x_y_and_z_at_300_k_w_per_m_k": [0.775, 0.8, 0.673], "by_temperature_w_per_m_k": {"100 K": 0.428, "150 K": 0.556, "200 K": 0.644, "250 K": 0.705, "300 K": 0.749, "400 K": 0.805, "500 K": 0.836, "600 K": 0.854}}, "dielectric_response": {"method": "Perturbation theory in r²SCAN+rVV10 by our DFT code, on a shifted 2×2×2 mesh, with the ions' part from the harmonic modes at Γ. One soft mode can dominate that part in a cell.", "known_error": "These weren't themselves checked against measurements. In 356 oxide cells both constants were a median 2% above those of a method in VASP, whose static constant erred by about 25% against measured oxides. That one was 1.6 to 1.8 times too high for five of nine films with much La or Zr, and only 0.4 to 0.6 of the four highest measured constants, those of Nb₂O₅, SrTa₂O₆, LaLuO₃ and a bismuth borate.", "electronic_dielectric_constant": 3.91, "static_dielectric_constant": 12.7, "mean_born_charges_e": {"Al": 2.89, "Ge": 3.47, "In": 3.4, "O": -1.99, "Sn": 4.01}}, "run_times": ["r²SCAN+rVV10 relaxation, perturbation theory with a field and Allen–Feldman sums in our DFT code (102 atoms): 751 s on 16 vCPUs (AMD EPYC)."]}